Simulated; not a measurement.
{"formula": "Pb2VCl6", "space_group": "R-3", "property": "refractive index and optical absorption", "method": {"name": "r²SCAN+U+rVV10 by independent particles, moved to HSE06's gap, without excitons, local fields, phonons or spin–orbit coupling", "program": "dft", "known_error": "We have no test on magnets, and in our tests on 54 other crystals with direct gaps over 1.2 eV, it missed the refractive index measured below the gap by 3% on average."}, "notes": ["In a magnet one shift for all transitions is crude, and those within an ion's own shell, which colour many such crystals, are missing. If p, d or f levels of Pb form a band edge, spin–orbit coupling mixes them, which can brighten a weak or forbidden transition, though not one that parity forbids, and can shrink the spread between polarisations.", "Spin–orbit coupling, which is left out, narrows the band gap by an estimated 0.41 eV, and may move the onsets by as much. A solar cell's efficiency could be far from this one.", "HSE06 can hold up moments and open a false gap in a compound that is really a metal, as many with one d electron or a mixed valence are.", "The onsets share the error of HSE06's gap. In our tests on 44 magnetic insulators of 3d metals, HSE06 missed the measured gap, mostly an edge of absorption, by 0.7 eV on average, and was usually too wide.", "The remaining notes are on the crystal's structure and ground state.", "In our tests on five chlorides and bromides, the gap in r²SCAN with a U was up to 1.5 eV too narrow.", "With spin–orbit coupling a gap in r²SCAN+U+rVV10 is usually too narrow, so it needn't be nearer the real one than the gap without.", "r²SCAN+U+rVV10 can choose the wrong magnetic order, or give one to a crystal that really has none."], "structure": {"cell": {"a": 6.998, "c": 16.758}, "sites": [["Pb", "6c", 0, 0, 0.2142], ["V", "3a", 0, 0, 0], ["Cl", "18f", 0.068, 0.3122, 0.0871]], "relaxed_in": "r²SCAN+U+rVV10 (U = 1 eV on V)", "starting_structure": "a calculated one from the Alexandria database"}, "values": {"refractive_index_at_long_wavelengths": 2.04, "electronic_permittivity": 4.15, "refractive_index_at_589_nm": 2.11, "refractive_index_at_589_nm_by_polarisation": {"across c": 2.12, "along c": 2.08}, "birefringence_at_long_wavelengths": 0.031, "birefringence_at_589_nm": 0.038, "abbe_number": null, "onset_of_direct_absorption_at_1_per_μm_eV": 2.93, "onset_above_band_gap_eV": 0.54, "onset_of_direct_absorption_at_10_per_μm_eV": 5.17, "direct_absorption_at_589_nm_per_μm": 0, "efficiency_of_an_ideal_solar_cell_0.5_μm_thick_by_direct_absorption_percent": 5.0}, "ground_state": {"method": "r²SCAN+U+rVV10", "program": "dft", "energy_above_hull_meV_per_atom": 57, "magnetic_order": "antiferromagnetic"}, "notes_on_the_results": {"notes": ["Every transition is moved up by 0.71 eV, which makes the least direct gap 2.54 eV, as in HSE06. The band gap in HSE06 is 2.39 eV, and without phonons nothing is absorbed between the two.", "The transition across r²SCAN+U+rVV10's least direct gap is forbidden or nearly so: its Kane energy 2|p|²/m is under 0.01 eV. The first transition at that point whose mean Kane energy is 1 eV or more lies 1.97 eV higher.", "Direct absorption that is under 1 per μm, but can still matter in a thick piece, begins at the least direct gap of 2.54 eV.", "Some polarisation reaches 1 per μm at 2.91 eV, and at 3.01 eV all of them do, a spread of 0.10 eV. By axis, it is first reached at 2.91 eV across c and 3.01 eV along c.", "Up to 10 eV, the mean ε₂, smoothed by 0.1 eV, has peaks of 0.69 at 4.3 eV and 8.3 at 6.9 eV.", "The mean index rises by 0.0660 from 656 to 486 nm, for an Abbe number of 16.8, which doesn't count, since the crystal absorbs at or near those wavelengths.", "Sunlight (AM1.5G) offers 7.7 mA/cm² above the band gap of 2.39 eV, of which a film 500 nm thick on a mirror, with no reflection at its front, absorbs 2.6 by direct transitions. With only the radiative loss of a perfect absorber with that gap, a film's efficiency would be 5.0%."]}, "run_times": {"this_property": ["HSE06 single point with band energies (18 atoms, 25 k-points, bands at 4 k-points, spin-polarised): 64 s on 16 vCPUs (Intel Xeon).", "r²SCAN+U+rVV10 single point with independent-particle optics (18 atoms, 81 k-points, 179 bands, k·p interpolation between the k-points, spin-polarised): 58 s on 16 vCPUs (Intel Xeon).", "r²SCAN+U+rVV10 single point with independent-particle optics (18 atoms, 81 k-points, 1 k-point for the optics, 43 empty bands, spin-polarised): 56 s on 16 vCPUs (Intel Xeon).", "Together these used 47 vCPU-minutes."]}}